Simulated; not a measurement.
{"formula": "Mg2Ir5ZnP2", "space_group": "P4/mbm", "property": "Mössbauer parameters", "of": {"nucleus": "193Ir"}, "method": {"name": "r²SCAN", "program": "dft", "known_error": "These runs use's own PAW data, which differ from the ground state's."}, "notes": ["Spin–orbit coupling is left out, which can move the gradients at and beside Ir. In our tests it moved some heavy elements' by next to nothing, and Bi's in Bi₂Se₃ by over half."], "structure": {"cell": {"a": 9.296, "c": 3.346}, "sites": [["Mg", "4g", 0.1716, 0.6716, 0], ["Ir", "2c", 0, 0.5, 0.5], ["Ir", "8j", 0.0727, 0.2079, 0.5], ["Zn", "2a", 0, 0, 0], ["P", "4g", 0.3692, 0.8692, 0]], "relaxed_in": "r²SCAN", "starting_structure": "a calculated one from the Alexandria database"}, "values": {"sites": {"Ir1": {"isomer_shift_mm_per_s": -0.43, "quadrupole_splitting_mm_per_s": 2.17, "Vzz_1e21_V_per_m2": 13.7, "asymmetry": 0.43, "Vzz_axis": "along c"}, "Ir2": {"isomer_shift_mm_per_s": -0.65, "quadrupole_splitting_mm_per_s": 2.87, "Vzz_1e21_V_per_m2": 18.3, "asymmetry": 0.31, "Vzz_axis": "along c"}}, "mean_isomer_shift_mm_per_s": -0.61}, "ground_state": {"method": "r²SCAN", "program": "dft", "energy_above_hull_meV_per_atom": 10, "magnetic_order": "none"}, "notes_on_the_results": {"notes": ["The parameters are for atoms at rest. Velocities are for the γ ray of 73 keV. The splitting has the sign of eQVzz, for the ground level's tabulated quadrupole moment Q of +751 mb (Stone, IAEA, INDC(NDS)-0833, 2021). A site's number counts its element's sites in the structure's order.", "By Löwdin's projections in the DFT code, Ir1's d orbitals hold 8.29 electrons, and dxy + dx²−y² − (dxz + dyz)/2 − dz² is +0.02, with z along the axis of Vzz; Ir2's d orbitals hold 8.31 electrons, and dxy + dx²−y² − (dxz + dyz)/2 − dz² is +0.06, with z along the axis of Vzz. These counts move charge from anions to cations, so they compare only between sites with like neighbours, and to about 0.03 electron. A positive imbalance makes Vzz more positive, but uneven p orbitals, which aren't counted, often outweigh it.", "The isomer shift is against Ir metal, from the density at the nucleus by a straight line that is fitted to the measured shifts of 7 sites. So few sites make the known error itself unsure, and five of them are complex ions, which we calculated in salts of our own choice."]}, "run_times": {"this_property": ["r²SCAN single point with electric field gradients (20 atoms, 640 k-points): 2.1 min on 4 vCPUs (Intel Xeon).", "r²SCAN single point with electric field gradients on a coarser k-mesh as a check (20 atoms, 324 k-points): 31 s on 4 vCPUs (Intel Xeon).", "r²SCAN single point (20 atoms, 324 k-points): 23 s on 16 vCPUs (AMD EPYC).", "Together these used 17 vCPU-minutes."]}}